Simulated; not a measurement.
{"formula": "TlBr", "space_group": "Pm-3m", "property": "the optical frequencies, with the atoms that move in each", "method": {"name": "lattice dynamics at Γ, starting from the crystal as relaxed in BEEF-vdW", "program": "VASP 6.6.1", "run_in": "BEEF-vdW", "as_run": ["VASP calculated the vibrations at Γ from displacements in BEEF-vdW, for the relaxed crystal."], "in_general": "The harmonic frequencies at the zone centre of the primitive cell are calculated in the ground state's own method and magnetic order, for a metal or an insulator. They leave out the longitudinal shift, anharmonicity and the rest of the zone, so they can't show that a crystal is stable. Against 15 or more crystals' measurements, r²SCAN's and HSE06's highest frequency was typically 2 or 3% off, more if soft. Our DFT code gives the force constants, or VASP the forces on displaced atoms, from which our own scripts take them. The scripts impose the crystal's symmetry and the acoustic sum rule, and find the modes."}, "notes": ["VASP calculated the vibrations at Γ from displacements in BEEF-vdW, for the relaxed crystal."], "values": {"lowest_optical_vibration_at_Γ_in_cm⁻¹": 24, "highest_vibration_at_Γ_without_the_longitudinal_shift_in_cm⁻¹": 24}, "structure": {"cell": {"a": 4.114}, "sites": [["Tl", "1a", 0, 0, 0], ["Br", "1b", 0.5, 0.5, 0.5]], "relaxed_in": "BEEF-vdW", "starting_structure": "a measured one from the Crystallography Open Database"}, "notes_on_the_results": {"notes": ["Optical vibrations at Γ in cm⁻¹: 24 (×3). Its kinetic energy is 72% Br and 28% Tl. In a polar crystal these are the transverse frequencies.", "Each element's frequency in cm⁻¹, if one of its atoms moved in every primitive cell, all in step, with the other atoms held, as a root mean square over sites and directions: Tl 13 and Br 20. The root mean square of all the frequencies at Γ, with the three acoustic ones as zero, is 17 cm⁻¹."]}, "run_times": {"this_calculation": ["VASP, BEEF-vdW forces in one displaced cell for Γ phonons, 2 runs (2 atoms, 256 k-points): 21 to 22 s each on 16 vCPUs (AMD EPYC)."]}}